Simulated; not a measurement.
{"formula": "HfPtSn", "space_group": "F-43m", "property": "effective masses", "method": {"name": "r²SCAN without spin–orbit coupling or phonons, as the bare bands' conductivity masses, averaged over each edge's carriers at 300 K", "program": "The DFT code and BoltzTraP2 26.3.1", "known_error": "In our tests against HSE06 with spin–orbit coupling, r²SCAN's mean masses were 8% off for the electrons of 12 semiconductors and 13% off for the holes of nine, which were mostly too light."}, "notes": ["The distance to the next band is the least at one k-point, among the states within 0.1 eV of the edge.", "Spin–orbit coupling on its heavy atoms can change the masses markedly.", "Spin–orbit coupling splits a degenerate valence top, and in our tests on nine cubic crystals made the holes' density-of-states mass 1.8 times lighter.", "The remaining notes are on the crystal's structure and ground state.", "In an intermetallic compound, boride, carbide or silicide of a transition metal, the gap in r²SCAN can be too wide as well as too narrow.", "With spin–orbit coupling a gap in r²SCAN is usually too narrow, so it needn't be nearer the real one than the gap without."], "values": {"electron_mass_mₑ": 0.77, "electron_density_of_states_mass_mₑ": 1.8, "effective_density_of_conduction_states_at_300_K_per_cm3": 5.9e+19, "conduction_bottom_at": "X", "distance_to_the_next_conduction_band_eV": 0.77, "hole_mass_mₑ": 0.64, "hole_density_of_states_mass_mₑ": 2.5, "effective_density_of_valence_states_at_300_K_per_cm3": 9.7e+19, "valence_top_at": "Γ", "distance_to_the_next_valence_band_eV": 0.0}, "structure": {"cell": {"a": 6.344}, "sites": [["Hf", "4a", 0, 0, 0], ["Pt", "4c", 0.25, 0.25, 0.25], ["Sn", "4b", 0.5, 0.5, 0.5]], "relaxed_in": "r²SCAN", "starting_structure": "a calculated one from the Open Quantum Materials Database"}, "ground_state": {"method": "r²SCAN", "program": "dft", "energy_above_hull_meV_per_atom": 0, "magnetic_order": "none"}, "notes_on_the_results": {"notes": ["Three bands meet at the valence top."]}, "run_times": {"this_property": ["r²SCAN single point with band energies, 6 runs (3 atoms, 5×5×5 k-mesh): from 5 s (bands at 35 k-points) to 11 s (bands at 196 k-points) on 4 vCPUs (AMD EPYC), summing to 45 s.", "BoltzTraP2, band interpolation and Boltzmann transport (3 atoms, 4 bands, 541 irreducible k-points): 28 s on 4 vCPUs (AMD EPYC).", "Together these used 4.9 vCPU-minutes."]}}